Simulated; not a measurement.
{"formula": "Rb2Ag2F7", "space_group": "P-1", "property": "effective masses", "method": {"name": "r²SCAN without spin–orbit coupling or phonons, as the bare bands' conductivity masses, averaged over each edge's carriers at 300 K", "program": "The DFT code and BoltzTraP2 26.3.1"}, "notes": ["A carrier's mass is the harmonic mean over directions.", "The distance to the next band is the least at one k-point, among the states within 0.1 eV of the edge.", "The moments are held in their order, which a real crystal may have lost at 300 K. Another order, even of nearly the same energy, can halve or double a heavy mass.", "Values are capped at 50 mₑ. A heavier mass is only rough, and the interpolation's noise can make it far too light.", "The remaining notes are on the crystal's structure and ground state.", "r²SCAN can choose the wrong magnetic order, or give one to a crystal that really has none."], "caution": "Some of these results are doubtful; see the notes after them.", "values": {"electron_mass_mₑ": 14, "electron_masses_by_direction_mₑ": {"at 19° from [01−1]": 7.0, "at 20° from the normal to the bc plane": 13, "at 8° from [111]": "over 50"}, "electron_density_of_states_mass_mₑ": 11, "effective_density_of_conduction_states_at_300_K_per_cm3": 9.7e+20, "distance_to_the_next_conduction_band_of_its_spin_eV": 0.08, "hole_mass_mₑ": "over 50", "hole_masses_by_direction_mₑ": {"at 8° from [01−1]": 32, "at 11° from [1−1−1]": "over 50", "at 15° from a": "over 50"}, "hole_density_of_states_mass_mₑ": 17, "effective_density_of_valence_states_at_300_K_per_cm3": 1.8e+21, "distance_to_the_next_valence_band_of_its_spin_eV": 1.16}, "structure": {"cell": {"a": 5.705, "b": 5.456, "c": 7.585, "alpha": 87.67, "beta": 72.77, "gamma": 88.51}, "sites": [["Rb", "2i", 0.4032, 0.3053, 0.311], ["Ag", "2i", 0.073, 0.2977, 0.8255], ["F", "1a", 0, 0, 0], ["F", "2i", 0.1252, 0.5803, 0.6448], ["F", "2i", 0.2478, 0.5627, 0.0343], ["F", "2i", 0.3981, 0.1692, 0.6853]], "relaxed_in": "r²SCAN", "starting_structure": "a calculated one from the Alexandria database"}, "ground_state": {"method": "r²SCAN", "program": "dft", "energy_above_hull_meV_per_atom": 78, "magnetic_order": "antiferromagnetic", "kind_of_order_is_decided_in_this_method": false}, "notes_on_the_results": {"notes": ["Electrons: 6.98 mₑ at 19° from [01−1], 13.3 at 20° from the normal to the bc plane and 330 at 8° from [111], with a harmonic mean of 13.5. Their density-of-states mass, with all bands and valleys, is 11.5 mₑ. At the edge's own wavevector, the next band of its spin lies 0.21 eV higher. Among the states within 0.1 eV of the edge, that vertical distance falls to about 0.08 eV.", "Holes: 32.3 mₑ at 8° from [01−1], 140 at 11° from [1−1−1] and 260 at 15° from a, with a harmonic mean of 71. Their density-of-states mass, with all bands and valleys, is 17.0 mₑ. At the edge's own wavevector, the next band of its spin lies 1.18 eV lower. Among the states within 0.1 eV of the edge, that vertical distance falls to about 1.16 eV.", "The gap of these bands, 0.67 eV, is well under HSE06's, 1.21, so their edges may be other states than the real ones, or have other shapes.", "The magnetic cell is twice as large as the crystal's primitive cell. That folds the bands, so the next band can be the same one, brought from another wavevector.", "The remaining notes are on the crystal's structure and ground state.", "The magnetic order is undecided, since the lowest states are too close to rank with confidence.", "The gap depends on the order: in r²SCAN and on the same k-points, another state, with a net moment of 1.0 μB per formula unit, has a gap that is 0.11 eV narrower.", "Where a spin is spread over several atoms, as here, the gap in r²SCAN was typically about half of HSE06's in our tests."], "on_the_method": {"known_error": "We have no test on magnets or on bands as narrow as its electrons' and holes', whose masses depend strongly on the functional, and whose real carriers often hop as small polarons."}}, "run_times": {"this_property": ["r²SCAN single point with band energies, 4 runs (22 atoms, 96 k-points, spin-polarised): from 31 s (bands at 299 k-points) to 99 s (bands at 320 k-points) on 16 vCPUs, summing to 4.4 min.", "BoltzTraP2, band interpolation and Boltzmann transport (22 atoms, 6 bands, 320 irreducible k-points): 5 s on 4 vCPUs (AMD EPYC).", "Together these used 70 vCPU-minutes."]}}